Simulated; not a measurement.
{"material": "Os on CdS(000-1)", "family": "semiconductors under one contact", "design": {"semiconductor": "CdS", "face": "(000-1)", "contact": "Os"}, "name": "Os on CdS(000-1)", "semiconductor": "CdS", "semiconductor_face": "(000-1)", "contact": "Os", "contact_structure": "hcp", "contact_space_group": "P6_3/mmc", "spin": "none, so any magnetic order is left out", "terminating_element": null, "segregated_element": null, "method": "Periodic cells of alternating semiconductor and contact, each with two interfaces and its own orientation of the contact, which takes the strain. The learned potential PET-MAD chose each cell's endings and arrangement. Our DFT code then relaxed all but the semiconductor's middle in r²SCAN (PAW, 480 eV). A barrier joins r²SCAN's Fermi level to the bulk's HSE06 band edges through the electrostatic potential in that middle, with spin–orbit coupling in the valence edge. It is the named face's, and the interface energy is the mean of that face's and the opposite one's. The interface energy is against the bulk semiconductor and the strained contact, whose strain energy is the learned potential's, at the chemical potentials given, and against the pure element for any added atoms. A relaxation has settled once its forces are under 0.12 eV/Å and the next step promises under 0.03 eV, or once they are under 0.35 eV/Å and two steps have gained under 0.03 eV.", "check_against_measurements": {"summary": "The calculated electron barriers were compared with 84 published values, for cleanly laid metals and a few silicides on 16 semiconductors, and their difference between two semiconductors under one contact was 0.42 eV off (root mean square), or 0.38 eV without two partly finished cases. Diamond, SiC, GaN and ZnO were then set aside, as their barriers had been 0.6 to 1.2 eV off in separate checks of changing the contact, and on the other eleven it was 0.30 eV off, against 0.58 eV for predicting none, with barriers that were 0.16 eV too low on average, and nearly 0.4 eV on ZnS, ZnTe and CdTe. The difference between two contacts on one III–V crystal was worse than predicting none, and so was that between two nitrides or other such compounds on Si or Ge. On Ge, counting a later comparison, six of the seven contacts that were calculated under 0.35 eV measure 0.49 to 0.60. The ordered alloys, InAs, GaSb, AlSb, AlP, BP, BAs, BeTe, CdSe, the polar faces of CdS, compound contacts on any of these but Si and Ge, hole barriers, interface energies and the effect of changing the face are unchecked.", "properties": {"electron barrier": {"bar": "missed, with an error in a change of 0.42 eV, against a bar of 0.40 and 1.50 for predicting no change, once two partly finished cases are counted", "least_change_taken_as_resolved": "0.45 eV"}}, "failed": {"a barrier's change between two contacts on one III–V crystal": "an error in a change of 0.22 eV, against a bar of 0.40 and 0.17 for predicting no change", "a barrier's change between two nitrides or other such compounds on Si or Ge": "an error in a change of 0.36 eV, against a bar of 0.40 and 0.26 for predicting no change"}}, "notes": ["on this polar face the barrier is rough, as the potential's slope in the semiconductor's middle is followed in a straight line to the face", "every interface is clean and at 0 K; the search lets the outer 3 to 4 Å of each crystal mix, which for a reactive metal can take up most or all of the contact, as that may be only 11 Å thick", "the search is short and can miss the lowest arrangement, and the barriers have no image lowering or band bending", "the k-mesh is shifted to leave out the zone's centre, so states at a band's very edge aren't sampled; a negative barrier means that the Fermi level lies in the band, and its size is rough", "VASP supplied the band edges' small steps from the k-mesh to the true extrema, and the spin–orbit shift", "the search could add or remove outer atoms, so the element that meets the contact needn't be the one that usually ends this face"], "caution": "Some of these results are doubtful; see the notes after them.", "electron_barrier_eV": 0.59, "hole_barrier_eV": 1.58, "hse06_band_gap_eV": 2.16, "interface_energy_J_per_m2": 1.73, "values_are": "means over the cells", "cells_without_a_result": 0, "barrier_standard_error_eV": 0.1, "barrier_standard_error_is": "from the 0.14 eV by which such a contact's cells usually scatter", "chemical_potentials_against_the_elements_eV": {"Cd": -0.81, "S": -0.81, "Os": 0.0}, "cells": [{"contact_face": "(0001)", "contact_strains_percent": [-0.3, -0.3], "area_angstrom2": 45.2, "formula": "Cd20Os56S25", "electron_barrier_eV": 0.5, "hole_barrier_eV": 1.67, "interface_energy_J_per_m2": 1.76, "rough_electron_barrier_at_the_opposite_face_eV": -0.53, "k_mesh": [4, 4, 1], "largest_force_eV_per_angstrom": 0.117, "relaxation_settled": true, "thickest_mixed_layer_angstrom": 0.0, "contact_atoms": 56, "contact_atoms_over_3.6_angstrom_from_the_semiconductors": 42, "structure_from_the_learned_potential": {"lattice_angstrom": [[6.256, 3.612, 0.0], [-6.256, 3.612, 0.0], [0.798, 0.973, 41.968]], "species": ["Os", "Os", "Os", "Os", "Os", "Os", "Os", "Os", "Os", "Os", "Os", "Os", "Os", "Os", "S", "S", "S", "S", "Cd", "Cd", "Cd", "S", "S", "S", "Cd", "Cd", "Cd", "S", "S", "S", "Cd", "Cd", "Cd", "S", "S", "S", "Cd", "Cd", "Cd", "S", "S", "S", "Cd", "Cd", "Cd", "S", "S", "S", "Cd", "Cd", "Cd", "S", "S", "S", "Cd", "Cd", "S", "S", "S", "Os", "Os", "Os", "Os", "Os", "Os", "Os", "Os", "Os", "Os", "Os", "Os", "Os", "Os", "Os", "Os", "Os", "Os", "Os", "Os", "Os", "Os", "Os", "Os", "Os", "Os", "Os", "Os", "Os", "Os", "Os", "Os", "Os", "Os", "Os", "Os", "Os", "Os", "Os", "Os", "Os", "Os"], "cartesian_positions_angstrom": [[-5.394, 3.776, -15.314], [-0.031, 2.728, -15.309], [-2.677, 3.236, -15.305], [2.674, 2.235, -15.298], [-0.914, 5.289, -15.294], [1.806, 4.767, -15.287], [4.461, 4.281, -15.202], [0.578, 5.839, -13.265], [-3.883, 4.281, -13.267], [1.502, 3.248, -13.137], [-1.236, 3.767, -13.11], [4.194, 2.737, -13.092], [-0.262, 1.127, -13.064], [3.215, 5.318, -13.056], [0.028, 2.74, -11.424], [-2.881, 3.412, -11.404], [-0.389, 6.68, -11.36], [2.912, 3.73, -11.365], [-2.077, 3.619, -8.872], [2.115, 3.633, -8.841], [0.01, 7.23, -8.821], [2.087, 1.223, -8.098], [0.012, 4.799, -8.097], [-2.054, 1.232, -8.058], [-4.17, 4.816, -5.5], [-2.085, 1.204, -5.5], [0.0, 4.816, -5.5], [-2.085, 3.612, -4.666], [0.0, 0.0, -4.666], [2.085, 3.612, -4.666], [-2.085, 3.612, -2.112], [0.0, 0.0, -2.112], [2.085, 3.612, -2.112], [-4.17, 4.816, -1.277], [-2.085, 1.204, -1.277], [0.0, 4.816, -1.277], [-4.17, 4.816, 1.277], [-2.085, 1.204, 1.277], [0.0, 4.816, 1.277], [-2.085, 3.612, 2.112], [0.0, 0.0, 2.112], [2.085, 3.612, 2.112], [-2.085, 3.612, 4.666], [0.0, 0.0, 4.666], [2.085, 3.612, 4.666], [-4.17, 4.816, 5.5], [-2.085, 1.204, 5.5], [0.0, 4.816, 5.5], [4.28, 4.718, 7.99], [-0.009, 4.905, 8.061], [-4.262, 4.752, 8.069], [-2.092, 3.543, 8.84], [2.107, 3.632, 8.859], [-0.009, 7.213, 8.996], [-2.069, 2.966, 11.221], [2.515, 4.004, 11.246], [-1.659, 5.715, 11.873], [0.462, 2.267, 11.919], [-4.849, 3.121, 11.95], [-0.153, 6.248, 13.608], [-3.638, 2.11, 13.645], [1.672, 1.125, 13.647], [-1.017, 1.653, 13.703], [3.496, 3.146, 13.719], [-1.889, 4.253, 13.738], [0.78, 3.683, 13.751], [4.969, 3.699, 15.798], [-2.204, 2.656, 15.818], [2.281, 4.229, 15.821], [-0.397, 4.748, 15.818], [-3.102, 5.241, 15.821], [0.486, 2.138, 15.824], [-4.862, 3.181, 15.821], [0.786, 3.697, 18.003], [-3.683, 2.154, 18.005], [-0.102, 6.282, 17.996], [3.472, 3.183, 17.995], [-1.892, 4.216, 18.003], [1.679, 1.117, 18.001], [-1.002, 1.633, 18.002], [-0.405, 4.733, 20.167], [-4.873, 3.183, 20.171], [4.957, 3.698, 20.165], [2.278, 4.213, 20.166], [-3.086, 5.248, 20.166], [0.488, 2.15, 20.167], [-2.193, 2.667, 20.166], [0.787, 3.697, 22.329], [-3.679, 2.15, 22.335], [-0.108, 6.282, 22.335], [3.471, 3.184, 22.338], [-1.895, 4.213, 22.332], [1.679, 1.121, 22.337], [-1.002, 1.634, 22.332], [-0.407, 4.73, 24.489], [-4.87, 3.181, 24.498], [4.962, 3.71, 24.512], [2.272, 4.214, 24.501], [-3.084, 5.246, 24.497], [0.474, 2.152, 24.502], [-2.185, 2.66, 24.505]]}, "structure_relaxed_in_r2scan": {"lattice_angstrom": [[6.256, 3.612, 0.0], [-6.256, 3.612, 0.0], [0.797, 0.976, 41.913]], "species": ["Os", "Os", "Os", "Os", "Os", "Os", "Os", "Os", "Os", "Os", "Os", "Os", "Os", "Os", "S", "S", "S", "S", "Cd", "Cd", "Cd", "S", "S", "S", "Cd", "Cd", "Cd", "S", "S", "S", "Cd", "Cd", "Cd", "S", "S", "S", "Cd", "Cd", "Cd", "S", "S", "S", "Cd", "Cd", "Cd", "S", "S", "S", "Cd", "Cd", "Cd", "S", "S", "S", "Cd", "Cd", "S", "S", "S", "Os", "Os", "Os", "Os", "Os", "Os", "Os", "Os", "Os", "Os", "Os", "Os", "Os", "Os", "Os", "Os", "Os", "Os", "Os", "Os", "Os", "Os", "Os", "Os", "Os", "Os", "Os", "Os", "Os", "Os", "Os", "Os", "Os", "Os", "Os", "Os", "Os", "Os", "Os", "Os", "Os", "Os"], "cartesian_positions_angstrom": [[-5.373, 3.784, -15.304], [-0.035, 2.736, -15.312], [-2.659, 3.245, -15.304], [2.676, 2.233, -15.3], [-0.917, 5.281, -15.289], [1.81, 4.768, -15.289], [4.467, 4.292, -15.208], [0.581, 5.833, -13.287], [-3.856, 4.282, -13.275], [1.516, 3.244, -13.146], [-1.228, 3.773, -13.101], [4.208, 2.72, -13.058], [-0.242, 1.109, -13.064], [3.203, 5.323, -13.056], [0.044, 2.74, -11.444], [-2.872, 3.426, -11.406], [-0.354, 6.67, -11.366], [2.905, 3.74, -11.378], [-2.081, 3.596, -8.899], [2.057, 3.613, -8.881], [-0.012, 7.248, -8.842], [2.078, 1.21, -8.074], [-0.017, 4.809, -8.071], [-2.097, 1.21, -8.04], [-4.17, 4.816, -5.5], [-2.085, 1.204, -5.5], [0.0, 4.816, -5.5], [-2.085, 3.612, -4.666], [0.0, 0.0, -4.666], [2.085, 3.612, -4.666], [-2.085, 3.612, -2.112], [0.0, 0.0, -2.112], [2.085, 3.612, -2.112], [-4.17, 4.816, -1.277], [-2.085, 1.204, -1.277], [0.0, 4.816, -1.277], [-4.17, 4.816, 1.277], [-2.085, 1.204, 1.277], [0.0, 4.816, 1.277], [-2.085, 3.612, 2.112], [0.0, 0.0, 2.112], [2.085, 3.612, 2.112], [-2.085, 3.612, 4.666], [0.0, 0.0, 4.666], [2.085, 3.612, 4.666], [-4.17, 4.816, 5.5], [-2.085, 1.204, 5.5], [0.0, 4.816, 5.5], [4.269, 4.732, 8.006], [-0.004, 4.901, 8.089], [-4.257, 4.752, 8.099], [-2.087, 3.545, 8.859], [2.112, 3.63, 8.866], [-0.018, 7.217, 8.992], [-2.1, 2.941, 11.262], [2.496, 4.016, 11.284], [-1.668, 5.711, 11.906], [0.457, 2.261, 11.921], [-4.86, 3.107, 12.002], [-0.17, 6.229, 13.644], [-3.615, 2.099, 13.658], [1.674, 1.142, 13.633], [-1.021, 1.668, 13.725], [3.498, 3.151, 13.761], [-1.902, 4.255, 13.785], [0.788, 3.67, 13.765], [4.979, 3.706, 15.82], [-2.205, 2.647, 15.854], [2.275, 4.237, 15.833], [-0.391, 4.735, 15.838], [-3.119, 5.243, 15.843], [0.486, 2.139, 15.836], [-4.853, 3.18, 15.842], [0.788, 3.691, 17.992], [-3.689, 2.155, 17.99], [-0.095, 6.282, 17.982], [3.47, 3.189, 17.977], [-1.895, 4.227, 17.991], [1.673, 1.115, 17.99], [-0.997, 1.639, 18.003], [-0.402, 4.734, 20.166], [-4.863, 3.185, 20.166], [4.962, 3.696, 20.157], [2.283, 4.21, 20.156], [-3.076, 5.255, 20.148], [0.494, 2.155, 20.171], [-2.187, 2.67, 20.152], [0.786, 3.7, 22.302], [-3.678, 2.151, 22.305], [-0.105, 6.288, 22.3], [3.471, 3.185, 22.312], [-1.896, 4.214, 22.312], [1.681, 1.12, 22.311], [-1.004, 1.631, 22.304], [-0.399, 4.735, 24.448], [-4.873, 3.19, 24.48], [4.966, 3.715, 24.494], [2.277, 4.217, 24.48], [-3.073, 5.243, 24.454], [0.485, 2.158, 24.476], [-2.184, 2.662, 24.468]]}}, {"contact_face": "(0001)", "contact_strains_percent": [1.6, 1.6], "area_angstrom2": 60.2, "formula": "Cd27Os72S32", "electron_barrier_eV": 0.68, "hole_barrier_eV": 1.48, "interface_energy_J_per_m2": 1.7, "rough_electron_barrier_at_the_opposite_face_eV": -0.59, "k_mesh": [4, 4, 1], "largest_force_eV_per_angstrom": 0.063, "relaxation_settled": true, "thickest_mixed_layer_angstrom": 0.0, "contact_atoms": 72, "contact_atoms_over_3.6_angstrom_from_the_semiconductors": 54, "structure_from_the_learned_potential": {"lattice_angstrom": [[8.341, 0.0, 0.0], [4.17, 7.223, 0.0], [-1.36, -1.705, 41.797]], "species": ["Os", "Os", "Os", "Os", "Os", "Os", "Os", "Os", "Os", "Os", "Os", "Os", "Os", "Os", "Os", "Os", "Os", "Os", "S", "S", "S", "S", "S", "Cd", "Cd", "Cd", "Cd", "S", "S", "S", "S", "Cd", "Cd", "Cd", "Cd", "S", "S", "S", "S", "Cd", "Cd", "Cd", "Cd", "S", "S", "S", "S", "Cd", "Cd", "Cd", "Cd", "S", "S", "S", "S", "Cd", "Cd", "Cd", "Cd", "S", "S", "S", "S", "Cd", "Cd", "Cd", "Cd", "S", "S", "S", "S", "Cd", "Cd", "Cd", "S", "S", "S", "Os", "Os", "Os", "Os", "Os", "Os", "Os", "Os", "Os", "Os", "Os", "Os", "Os", "Os", "Os", "Os", "Os", "Os", "Os", "Os", "Os", "Os", "Os", "Os", "Os", "Os", "Os", "Os", "Os", "Os", "Os", "Os", "Os", "Os", "Os", "Os", "Os", "Os", "Os", "Os", "Os", "Os", "Os", "Os", "Os", "Os", "Os", "Os", "Os", "Os", "Os", "Os", "Os", "Os"], "cartesian_positions_angstrom": [[4.074, 4.141, -15.306], [2.677, 1.721, -15.306], [5.449, 1.734, -15.281], [5.45, 6.549, -15.285], [6.846, 4.13, -15.264], [8.243, 6.548, -15.263], [9.607, 4.148, -15.255], [10.989, 6.556, -15.228], [8.212, 1.746, -15.227], [2.694, 3.322, -13.256], [4.073, 5.778, -13.208], [1.258, 0.902, -13.207], [5.407, 3.356, -13.158], [6.797, 5.768, -13.163], [4.021, 0.957, -13.159], [9.67, 5.702, -13.058], [8.291, 3.318, -13.059], [6.905, 0.891, -13.056], [5.375, 1.773, -11.467], [8.139, 6.631, -11.466], [6.719, 4.174, -11.462], [9.921, 3.966, -11.391], [8.356, 0.057, -11.374], [6.265, 3.622, -8.884], [8.354, 7.228, -8.873], [10.397, 3.646, -8.836], [8.345, 0.018, -8.789], [4.173, 4.807, -8.115], [2.114, 1.235, -8.114], [6.248, 1.226, -8.079], [8.32, 4.84, -8.043], [6.256, 1.204, -5.5], [8.341, 4.816, -5.5], [2.085, 1.204, -5.5], [4.17, 4.816, -5.5], [0.0, 0.0, -4.666], [10.426, 3.612, -4.666], [8.341, 7.223, -4.666], [6.256, 3.612, -4.666], [0.0, 0.0, -2.112], [10.426, 3.612, -2.112], [8.341, 7.223, -2.112], [6.256, 3.612, -2.112], [6.256, 1.204, -1.277], [8.341, 4.816, -1.277], [2.085, 1.204, -1.277], [4.17, 4.816, -1.277], [6.256, 1.204, 1.277], [8.341, 4.816, 1.277], [2.085, 1.204, 1.277], [4.17, 4.816, 1.277], [0.0, 0.0, 2.112], [10.426, 3.612, 2.112], [8.341, 7.223, 2.112], [6.256, 3.612, 2.112], [0.0, 0.0, 4.666], [10.426, 3.612, 4.666], [8.341, 7.223, 4.666], [6.256, 3.612, 4.666], [6.256, 1.204, 5.5], [8.341, 4.816, 5.5], [2.085, 1.204, 5.5], [4.17, 4.816, 5.5], [2.244, 1.1, 8.022], [6.17, 1.146, 8.025], [8.339, 4.902, 8.025], [4.13, 4.828, 8.102], [10.378, 3.54, 8.842], [8.368, 0.062, 8.842], [6.256, 3.601, 8.867], [8.391, 7.183, 8.997], [9.759, 3.261, 11.229], [8.298, 0.73, 11.231], [6.644, 3.372, 11.284], [11.088, 5.621, 11.845], [4.146, 1.759, 11.926], [6.792, 6.342, 11.926], [4.083, 0.037, 13.567], [8.272, 2.434, 13.58], [9.708, 4.861, 13.669], [11.058, 7.199, 13.669], [2.72, 2.455, 13.67], [5.477, 7.228, 13.671], [5.477, 2.458, 13.688], [6.853, 4.84, 13.687], [4.056, 4.869, 13.7], [1.296, 1.645, 15.733], [6.889, 1.645, 15.737], [8.264, 4.024, 15.737], [9.632, 6.463, 15.746], [4.093, 6.458, 15.758], [2.698, 4.041, 15.758], [5.489, 4.04, 15.777], [4.093, 1.622, 15.776], [6.885, 6.458, 15.776], [1.308, 0.036, 17.923], [4.088, 4.848, 17.93], [2.695, 2.437, 17.923], [6.868, 0.033, 17.918], [9.647, 4.847, 17.918], [8.264, 2.436, 17.921], [4.091, 0.03, 17.927], [6.877, 4.848, 17.924], [5.482, 2.433, 17.924], [4.089, 6.453, 20.069], [2.698, 4.044, 20.069], [1.31, 1.636, 20.072], [9.652, 6.451, 20.069], [8.262, 4.043, 20.068], [6.872, 1.635, 20.067], [6.87, 6.451, 20.073], [5.481, 4.043, 20.068], [4.09, 1.637, 20.073], [1.308, 0.029, 22.222], [4.09, 4.845, 22.222], [2.7, 2.44, 22.222], [6.867, 0.031, 22.218], [9.648, 4.848, 22.218], [8.257, 2.439, 22.218], [4.092, 0.029, 22.218], [6.871, 4.842, 22.219], [5.483, 2.438, 22.219], [4.076, 6.455, 24.363], [2.689, 4.053, 24.363], [1.298, 1.641, 24.36], [9.653, 6.449, 24.374], [8.263, 4.043, 24.371], [6.871, 1.632, 24.371], [6.878, 6.44, 24.364], [5.487, 4.039, 24.374], [4.103, 1.633, 24.364]]}, "structure_relaxed_in_r2scan": {"lattice_angstrom": [[8.341, 0.0, 0.0], [4.17, 7.223, 0.0], [-1.355, -1.697, 41.769]], "species": ["Os", "Os", "Os", "Os", "Os", "Os", "Os", "Os", "Os", "Os", "Os", "Os", "Os", "Os", "Os", "Os", "Os", "Os", "S", "S", "S", "S", "S", "Cd", "Cd", "Cd", "Cd", "S", "S", "S", "S", "Cd", "Cd", "Cd", "Cd", "S", "S", "S", "S", "Cd", "Cd", "Cd", "Cd", "S", "S", "S", "S", "Cd", "Cd", "Cd", "Cd", "S", "S", "S", "S", "Cd", "Cd", "Cd", "Cd", "S", "S", "S", "S", "Cd", "Cd", "Cd", "Cd", "S", "S", "S", "S", "Cd", "Cd", "Cd", "S", "S", "S", "Os", "Os", "Os", "Os", "Os", "Os", "Os", "Os", "Os", "Os", "Os", "Os", "Os", "Os", "Os", "Os", "Os", "Os", "Os", "Os", "Os", "Os", "Os", "Os", "Os", "Os", "Os", "Os", "Os", "Os", "Os", "Os", "Os", "Os", "Os", "Os", "Os", "Os", "Os", "Os", "Os", "Os", "Os", "Os", "Os", "Os", "Os", "Os", "Os", "Os", "Os", "Os", "Os", "Os"], "cartesian_positions_angstrom": [[4.07, 4.138, -15.306], [2.669, 1.723, -15.31], [5.442, 1.735, -15.288], [5.456, 6.545, -15.3], [6.846, 4.133, -15.258], [8.241, 6.552, -15.255], [9.611, 4.148, -15.267], [10.972, 6.563, -15.234], [8.202, 1.758, -15.235], [2.68, 3.317, -13.274], [4.062, 5.774, -13.248], [1.237, 0.881, -13.237], [5.366, 3.375, -13.149], [6.775, 5.77, -13.156], [3.967, 0.963, -13.144], [9.667, 5.69, -13.07], [8.285, 3.3, -13.071], [6.911, 0.877, -13.079], [5.367, 1.769, -11.512], [8.143, 6.626, -11.491], [6.718, 4.155, -11.494], [9.902, 3.961, -11.408], [8.362, 0.026, -11.39], [6.268, 3.605, -8.908], [8.37, 7.238, -8.893], [10.4, 3.651, -8.853], [8.361, 0.012, -8.823], [4.18, 4.804, -8.092], [2.119, 1.234, -8.093], [6.268, 1.213, -8.05], [8.317, 4.842, -8.03], [6.256, 1.204, -5.5], [8.341, 4.816, -5.5], [2.085, 1.204, -5.5], [4.17, 4.816, -5.5], [0.0, 0.0, -4.666], [10.426, 3.612, -4.666], [8.341, 7.223, -4.666], [6.256, 3.612, -4.666], [0.0, 0.0, -2.112], [10.426, 3.612, -2.112], [8.341, 7.223, -2.112], [6.256, 3.612, -2.112], [6.256, 1.204, -1.277], [8.341, 4.816, -1.277], [2.085, 1.204, -1.277], [4.17, 4.816, -1.277], [6.256, 1.204, 1.277], [8.341, 4.816, 1.277], [2.085, 1.204, 1.277], [4.17, 4.816, 1.277], [0.0, 0.0, 2.112], [10.426, 3.612, 2.112], [8.341, 7.223, 2.112], [6.256, 3.612, 2.112], [0.0, 0.0, 4.666], [10.426, 3.612, 4.666], [8.341, 7.223, 4.666], [6.256, 3.612, 4.666], [6.256, 1.204, 5.5], [8.341, 4.816, 5.5], [2.085, 1.204, 5.5], [4.17, 4.816, 5.5], [2.249, 1.1, 8.042], [6.191, 1.156, 8.041], [8.345, 4.882, 8.042], [4.126, 4.832, 8.138], [10.383, 3.534, 8.861], [8.38, 0.066, 8.858], [6.259, 3.604, 8.873], [8.41, 7.176, 8.976], [9.76, 3.269, 11.272], [8.303, 0.732, 11.27], [6.655, 3.359, 11.31], [11.112, 5.616, 11.87], [4.147, 1.755, 11.926], [6.792, 6.349, 11.928], [4.08, 0.044, 13.555], [8.262, 2.446, 13.607], [9.72, 4.866, 13.701], [11.069, 7.202, 13.7], [2.726, 2.457, 13.687], [5.475, 7.225, 13.691], [5.477, 2.464, 13.695], [6.852, 4.844, 13.691], [4.051, 4.876, 13.733], [1.298, 1.639, 15.735], [6.872, 1.646, 15.758], [8.252, 4.039, 15.754], [9.622, 6.464, 15.746], [4.083, 6.456, 15.79], [2.688, 4.04, 15.786], [5.478, 4.043, 15.794], [4.081, 1.632, 15.784], [6.868, 6.453, 15.786], [1.308, 0.043, 17.919], [4.088, 4.852, 17.921], [2.696, 2.442, 17.918], [6.87, 0.042, 17.908], [9.647, 4.854, 17.91], [8.265, 2.447, 17.886], [4.091, 0.039, 17.893], [6.876, 4.856, 17.894], [5.484, 2.44, 17.889], [4.072, 6.449, 20.065], [2.679, 4.039, 20.063], [1.288, 1.636, 20.058], [9.632, 6.451, 20.064], [8.24, 4.04, 20.065], [6.852, 1.639, 20.065], [6.857, 6.45, 20.082], [5.47, 4.037, 20.063], [4.079, 1.633, 20.076], [1.314, 0.036, 22.213], [4.095, 4.848, 22.207], [2.707, 2.445, 22.213], [6.872, 0.04, 22.197], [9.655, 4.855, 22.197], [8.264, 2.447, 22.191], [4.091, 0.039, 22.184], [6.868, 4.855, 22.198], [5.477, 2.446, 22.198], [4.059, 6.448, 24.344], [2.676, 4.052, 24.347], [1.283, 1.642, 24.344], [9.645, 6.443, 24.335], [8.253, 4.041, 24.33], [6.862, 1.632, 24.336], [6.873, 6.437, 24.367], [5.486, 4.031, 24.364], [4.097, 1.626, 24.372]]}}], "notes_on_the_results": {"notes": ["in cells 1 and 2 the two interfaces together are rich in the semiconductor's anions, as the search could choose among a face's endings and add atoms; a real contact with fewer to draw on could have another barrier", "the chemical potentials given are in the middle of the range that the two crystals allow; the search could add or remove atoms at those, as if from a reservoir, and the interface energy includes what that gained; had the two crystals been their only source, with pure elements left over, the same cells would give about 2.4 J/m², or less if those elements reacted in turn", "the calculated gap is 0.2 to 0.4 eV narrower than the measured one"]}, "run_times": ["structure search with the learned potential PET-MAD, 2 runs (101 to 131 atoms): 548 to 706 s each on 16 vCPUs (AMD EPYC).", "r²SCAN relaxation in our DFT code, 2 runs (101 to 131 atoms): 98 to 327 s each on 16 vCPUs (AMD EPYC).", "r²SCAN single point in our DFT code (101 atoms): 326 s on 16 vCPUs (AMD EPYC).", "r²SCAN single point in our DFT code (131 atoms): 309 s on 16 vCPUs (Intel Xeon)."]}